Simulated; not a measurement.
{"property": "adsorption energy", "adsorbate": "GaCl3", "adsorbate_name": "gallium trichloride", "adsorbate_formula": "Cl3Ga", "surface": "bare Mo(110)", "series": ["Adsorption of compounds of Ga on bare Mo(110), changing the ligands", "Adsorption of the compounds MCl3 on bare Mo(110), changing the central atom M", "Adsorption of GaCl3 on the close-packed faces of bare metals, changing the metal", "Adsorption of GaCl3 on the metals, nitrides and oxides that meet in selective deposition, changing the surface"], "definition": "The energy of the slab with one adsorbate, less those of the relaxed clean slab and the free adsorbate, so that a negative one means binding. It has no zero-point, thermal or spin–orbit term.", "method": "Plane-wave PAW DFT, with a dipole correction and Gaussian smearing of 0.2 eV, extrapolated to none. r²SCAN+rVV10 relaxed the slabs at a cutoff of 570 eV with a Γ-centred 3×3 mesh. rev-vdW-DF2 and vdW-DF2 each relaxed the lowest structure and its references again, with no search of its own (so a looser form may be lower in it) and with the slab scaled to its own lattice, at 510 eV (570 for vdW-DF2). The free adsorbate is in a box, at Γ with 0.01 eV of smearing. The DFT code's cutoffs are the middle of a smooth edge, and its single points have its search for lower electronic states. The slab's runs have no spin.", "slab": "The slab was cut from the bulk crystal, with 4 atomic layers. The lowest 2 are held at the bulk's places. Its cell has 64 Mo, and one adsorbate on one side, which is 0.89 per nm².", "search": "The learned potential PET-MAD with D3 and another learned potential proposed poses from 208 starts and 48 further moves. DFT took a few steps in 9 trials, and went on to relax 3. The search was for the whole molecule, and didn't look for its reactions, whose products may lie much lower. Starts were put in contact, so a barrier may lie between the gas and a structure here.", "known_errors": "Against 21 measured energies of atoms, CH₃, CO and NO on late transition metals, most at a higher coverage than ours, r²SCAN+rVV10 failed our check. It missed them by 0.55 eV on average (23% of their mean), always binding too strongly, and changes between like cases by 0.14 eV (38%). The other methods' errors in the energies were 20% in rev-vdW-DF2, 8% in vdW-DF2 and 8% in RPBE. For CO and NO alone r²SCAN+rVV10's error was 51%, and it put CO on another site on 4 of 5 metals where it is measured on top. None of those adsorbates had Cl or Ga. Against the RPA on its own structures, on Cu, Ru, Mo and TiN, r²SCAN+rVV10 bound molecules more strongly by 0.42 eV on average (44%, in 38 cases), and atoms and radicals by 0.45 eV (12%, in 17). rev-vdW-DF2 did so by 21% and 13%. In 70 random cases, two searches that were at least as thorough as this one differed by over 0.05 eV in five (by up to 1.2 eV, or about 50%), and in a sixth only one of them found a minimum with the molecule whole. So a lower structure is missed in a few per cent or more. In 25 cases, 1.3 to 2 times the area moved the energy by 0.02 eV on average (1%), and 0.19 at most. On ten metallic faces two more held layers moved CO's and O's energies by 0.06 eV on average (2%), and by 0.13 at most.", "notes": ["The energies count from a single molecule, but its vapour can be largely dimers or larger clusters, from which it would bind less strongly."], "outcome": "No start stayed whole when DFT relaxed it, even one that began with no bond to the surface, so there is no value for the whole adsorbate. The rest is for the lowest product of those starts or of the same at other sites, which needn't be the lowest that there is.", "energy_of_that_product_eV": {"r²SCAN+rVV10": -5.88, "rev-vdW-DF2": -5.58, "vdW-DF2": -4.58}, "agreement": "The 3 functionals agree on the sign. They span 1.30 eV, or 22% of r²SCAN+rVV10's value.", "in_r²SCAN+rVV10": {"geometry": {"about": "A bond here is a distance within 0.4 Å of the sum of two covalent radii, or 0.3 Å with H.", "binding": "It is split into Ga (bonded to the surface's Mo) and 3 × Cl (bonded to the surface's Mo). Within the adsorbate 3 Ga–Cl bonds opened.", "bonds_to_the_surface": {"adsorbate Ga (which had bonds to 3 Cl) to surface Mo": {"ang": [2.5, 2.59, 2.83, 2.98], "bond_index_ICOBI": [0.62, 0.57, 0.41, 0.32]}, "adsorbate Cl (which had bonds to 1 Ga) to surface Mo": {"ang": [2.48, 2.5, 2.5, 2.52, 2.53, 2.55, 2.59, 2.6, 2.62], "bond_index_ICOBI": [0.34, 0.32, 0.32, 0.32, 0.3, 0.29, 0.27, 0.26, 0.24]}}, "height_of_its_lowest_Cl_over_the_outermost_Mo_ang": 1.92, "largest_move_in_the_slab_but_for_H_ang": {"Mo": 0.13}, "shortest_distance_to_its_periodic_images_ang": 4.15}, "rVV10's_term_within_the_whole_eV": -0.67, "bader_charges_e": {"net_on_the_adsorbate's_atoms": -2.03, "at_its_closest_bonds_before_and_after": {"adsorbate Cl (which had bonds to 1 Ga)": [-0.54, -0.64], "adsorbate Ga (which had bonds to 3 Cl)": [1.61, -0.12], "surface Mo": [-0.07, -0.07]}}, "dipole_of_the_free_adsorbate_debye": 0.0, "work_function_clean_and_covered_eV": [4.74, 4.54], "d_band_centre_of_the_clean_site_from_the_fermi_level_eV": {"Mo": -0.22}, "other_relaxed_structures": [{"binding": "It is split into ClGa (bonded to the surface's Mo) and 2 × Cl (bonded to the surface's Mo). Within the adsorbate 2 Ga–Cl bonds opened.", "energy_from_the_same_zero_eV": -5.19}], "structure": {"about": "In Å, from the slab's nearest atom, with z along the outward normal.", "cell_ang": [[10.891, 0.0, 0.0], [-3.63, 10.268, 0.0], [0.0, 0.0, 28.0]], "adsorbate": ["Ga 0.05 -4.04 1.98", "Cl 1.36 -0.77 1.93", "Cl 5.03 -3.44 1.98", "Cl 4.25 -6.95 1.93"], "nearest_atoms_of_the_slab": ["Mo 0.00 0.00 0.00", "Mo 5.62 -7.78 0.01", "Mo -0.85 -5.25 -0.02", "Mo 3.73 -2.63 0.00", "Mo 2.85 -0.06 0.03", "Mo 2.79 -7.73 0.02", "Mo 6.47 -2.65 0.03", "Mo 4.62 -5.18 0.09", "Mo 1.03 -2.59 0.07", "Mo 1.81 -5.13 0.05", "Mo -1.75 -2.66 0.04", "Mo 7.40 -5.22 -0.02"]}}, "as_the_other_functionals_relaxed_it": {"rev-vdW-DF2": {"lattice_longer_by_percent": 0.1, "bond_from_its_Ga_to_Mo_ang": 2.54}, "vdW-DF2": {"lattice_longer_by_percent": 2.7, "bond_from_its_Ga_to_Mo_ang": 2.64}}, "orbital_levels_from_the_vacuum_eV": {"about": "An empty level within 1.2 eV of the vacuum is left out.", "r²SCAN+rVV10": {"free_adsorbate": {"highest_filled": -8.37, "lowest_empty": -2.71}}}, "runs_below": "They are those on the slab with its adsorbate, and any that ran out of memory. The references' had like inputs, and are left out with their warnings. The first steps were stopped after six on purpose, which the DFT code can call a failure.", "run_times": ["relaxations with a learned potential, and not DFT (68 atoms): 32 s on one shared H100.", "search for poses with the learned potential PET-MAD-S 1.6.0 and D3 (68 atoms): 537 s on 16 vCPUs (AMD EPYC).", "r²SCAN+rVV10 first steps from several poses in the DFT code, 3 runs (68 atoms): 607 to 1,867 s each on 8 vCPUs (AMD EPYC, Intel Xeon).", "r²SCAN+rVV10 relaxation, 3 runs (68 atoms): 488 to 945 s each on 8 vCPUs (AMD EPYC, Intel Xeon).", "run in the DFT code that needed more memory, 2 runs: 310 to 491 s each on 8 vCPUs (AMD EPYC).", "r²SCAN+rVV10 single point (68 atoms): 681 s on 16 vCPUs (Intel Xeon).", "r²SCAN+rVV10 single point (68 atoms): 675 s on 8 vCPUs (Intel Xeon).", "rev-vdW-DF2 relaxation (68 atoms): 270 s on 8 vCPUs (Intel Xeon).", "rev-vdW-DF2 single point (68 atoms): 206 s on 8 vCPUs (AMD EPYC).", "vdW-DF2 relaxation (68 atoms): 320 s on 8 vCPUs (Intel Xeon).", "vdW-DF2 single point (68 atoms): 96 s on 16 vCPUs (Intel Xeon)."]}